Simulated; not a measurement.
{"formula": "ReO3F", "space_group": "P2/c", "property": "phonon spectrum", "method": {"name": "harmonic phonons by finite displacements in r²SCAN+rVV10", "program": "The DFT code for the forces and phonopy 4.13 for the interpolation, with our own scripts for the force constants and sums", "known_error": "In our tests of r²SCAN on insulators without moments, the highest optical frequency at Γ, without any longitudinal shift, was typically 1.3% from the measured one (91 crystals) and the entropy at 298 K 1.2% (62), with nine in ten within about 6 and 4%, but one soft polar mode was 30% too low."}, "notes": ["The force constants are from frozen waves at 8 distinct wavevectors, on a superlattice that is at least 11 Å across.", "The LO–TO splitting is from Born charges and ε∞ found by perturbation theory with r²SCAN.", "The optical frequencies at Γ are without the shift of the longitudinal modes.", "The sums over the modes are given whether or not the crystal survives to each temperature, and leave out anharmonicity and thermal expansion.", "An instability between the calculated wavevectors could be missed, as could a weak one to a uniform strain.", "The Debye temperature is that of a Debye spectrum with the same mean frequency, and can lie far from the usual one, which rests on the sound waves.", "Wavevectors q are in the reciprocal axes of the conventional cell.", "The values leave out spin–orbit coupling.", "The remaining notes are on the crystal's structure and ground state.", "The gap in r²SCAN+rVV10 is typically 20 to 30% too narrow, by our tests."], "caution": "Some of these results are doubtful; see the notes after them.", "values": {"has_imaginary_modes": false, "highest_frequency_cm-1": 1065, "optical_frequencies_at_gamma_cm-1": [36, 38, 45, 56, 63, 74, 79, 83, 85, 101, 116, 147, 149, 156, 158, 160, 161, 172, 176, 178, 178, 182, 183, 185, 195, 206, 208, 217, 218, 239, 248, 265, 266, 274, 278, 280, 281, 282, 286, 291, 296, 339, 339, 340, 343, 380, 382, 389, 390, 394, 396, 398, 398, 401, 401, 402, 404, 412, 414, 416, 421, 421, 432, 600, 601, 606, 607, 617, 618, 620, 620, 787, 790, 795, 826, 1018, 1018, 1021, 1023, 1025, 1025, 1051, 1052, 1055, 1059, 1060, 1061], "highest_longitudinal_frequency_at_gamma_cm-1": 1065, "frequencies_at_zone_boundary_cm-1": {"q = (0, 0, 1/2)": [19, 19, 27, 27, 34, 34, 62, 62, 79, 79, 80, 80, 109, 109, 150, 150, 156, 156, 158, 158, 174, 174, 178, 178, 184, 184, 189, 189, 208, 208, 216, 216, 244, 244, 268, 268, 277, 277, 280, 280, 283, 283, 295, 295, 339, 339, 341, 341, 381, 381, 392, 392, 395, 395, 395, 395, 401, 401, 404, 404, 414, 414, 420, 420, 430, 430, 601, 601, 607, 607, 618, 618, 620, 620, 792, 792, 830, 830, 1018, 1018, 1023, 1023, 1027, 1027, 1053, 1053, 1059, 1059, 1062, 1062], "q = (0, 1/2, 0)": [20, 34, 39, 40, 42, 45, 51, 54, 72, 73, 74, 80, 109, 122, 147, 149, 149, 152, 160, 168, 171, 175, 178, 178, 184, 184, 190, 193, 207, 208, 211, 222, 251, 255, 272, 273, 274, 277, 278, 280, 280, 285, 292, 292, 338, 340, 340, 344, 385, 385, 388, 389, 392, 393, 396, 396, 396, 396, 402, 402, 416, 420, 421, 429, 429, 432, 599, 600, 607, 609, 617, 618, 619, 620, 796, 804, 809, 833, 1014, 1016, 1018, 1021, 1028, 1029, 1053, 1056, 1058, 1059, 1061, 1064], "q = (1/2, 0, 0)": [32, 39, 40, 42, 46, 48, 52, 66, 68, 71, 73, 74, 130, 130, 132, 138, 159, 164, 166, 166, 167, 169, 174, 184, 200, 200, 203, 211, 211, 211, 228, 231, 236, 239, 257, 259, 260, 268, 273, 282, 291, 292, 326, 330, 343, 343, 360, 366, 368, 371, 372, 374, 386, 391, 395, 396, 401, 404, 415, 417, 418, 419, 421, 421, 424, 427, 608, 610, 612, 613, 621, 624, 700, 720, 739, 742, 807, 836, 1018, 1020, 1020, 1023, 1033, 1035, 1049, 1056, 1056, 1058, 1058, 1059], "q = (1/2, 1/2, 1/2)": [33, 33, 44, 44, 51, 51, 62, 62, 71, 71, 75, 75, 131, 131, 133, 133, 161, 161, 167, 167, 168, 168, 174, 174, 196, 196, 211, 211, 218, 218, 230, 230, 235, 235, 258, 258, 272, 272, 278, 278, 292, 292, 326, 326, 338, 338, 345, 345, 371, 371, 372, 372, 391, 391, 395, 395, 398, 398, 418, 418, 421, 421, 425, 425, 427, 427, 609, 609, 612, 612, 624, 624, 700, 700, 720, 720, 836, 836, 1012, 1012, 1022, 1022, 1030, 1030, 1055, 1055, 1057, 1057, 1060, 1060], "q = (1/2, 0, 1/2)": [33, 33, 36, 36, 49, 49, 59, 59, 72, 72, 75, 75, 129, 129, 136, 136, 161, 161, 165, 165, 168, 168, 180, 180, 201, 201, 208, 208, 210, 210, 229, 229, 237, 237, 258, 258, 266, 266, 276, 276, 292, 292, 328, 328, 349, 349, 354, 354, 369, 369, 374, 374, 389, 389, 395, 395, 402, 402, 418, 418, 420, 420, 421, 421, 424, 424, 609, 609, 612, 612, 623, 623, 714, 714, 730, 730, 826, 826, 1018, 1018, 1026, 1026, 1028, 1028, 1055, 1055, 1057, 1057, 1058, 1058], "q = (0, 1/2, 1/2)": [33, 33, 36, 36, 48, 48, 51, 51, 72, 72, 75, 75, 115, 115, 147, 147, 150, 150, 161, 161, 176, 176, 179, 179, 184, 184, 190, 190, 209, 209, 216, 216, 253, 253, 271, 271, 276, 276, 279, 279, 284, 284, 292, 292, 339, 339, 342, 342, 386, 386, 388, 388, 391, 391, 395, 395, 397, 397, 402, 402, 418, 418, 423, 423, 431, 431, 600, 600, 608, 608, 617, 617, 620, 620, 794, 794, 827, 827, 1015, 1015, 1020, 1020, 1029, 1029, 1053, 1053, 1060, 1060, 1062, 1062], "q = (1/2, 1/2, 0)": [38, 41, 42, 44, 48, 54, 62, 63, 66, 71, 74, 75, 128, 134, 135, 135, 154, 164, 166, 168, 168, 171, 171, 179, 195, 202, 204, 206, 216, 220, 229, 233, 234, 235, 263, 266, 267, 270, 271, 283, 292, 292, 326, 327, 339, 339, 340, 348, 371, 371, 372, 373, 390, 393, 394, 395, 395, 400, 417, 418, 420, 422, 425, 426, 426, 427, 608, 610, 610, 614, 622, 626, 696, 710, 717, 718, 831, 841, 1011, 1013, 1021, 1023, 1030, 1031, 1053, 1055, 1057, 1058, 1060, 1062]}, "dispersion_cm-1": {"(ζ, 0, 0)": {"ζ = 0": [0, 0, 0, 36, 37, 45, 56, 63, 74, 79, 83, 85, 101, 116, 147, 152, 156, 158, 161, 164, 172, 176, 178, 179, 183, 185, 195, 206, 207, 208, 217, 218, 239, 248, 265, 266, 274, 278, 280, 281, 282, 286, 296, 339, 339, 340, 343, 355, 380, 382, 390, 390, 394, 396, 398, 398, 401, 401, 402, 408, 412, 414, 416, 421, 421, 432, 601, 606, 607, 616, 618, 620, 620, 710, 787, 790, 795, 826, 1019, 1021, 1022, 1025, 1025, 1039, 1051, 1052, 1055, 1059, 1060, 1061], "ζ = 1/4*": [19, 19, 34, 40, 45, 49, 61, 62, 67, 74, 79, 81, 110, 122, 144, 144, 159, 160, 161, 163, 172, 175, 180, 182, 193, 199, 202, 205, 206, 212, 214, 215, 246, 251, 258, 258, 270, 271, 275, 284, 288, 289, 314, 329, 332, 354, 356, 357, 368, 376, 379, 381, 391, 393, 398, 398, 402, 403, 412, 413, 415, 416, 418, 421, 422, 430, 607, 608, 615, 615, 620, 623, 637, 718, 766, 769, 802, 833, 1019, 1019, 1021, 1024, 1029, 1038, 1050, 1054, 1055, 1058, 1059, 1061], "ζ = 1/2": [32, 39, 40, 42, 46, 48, 52, 66, 68, 71, 73, 74, 130, 130, 132, 138, 159, 164, 166, 166, 167, 169, 174, 184, 200, 200, 203, 211, 211, 211, 228, 231, 236, 239, 257, 259, 260, 268, 273, 282, 291, 292, 326, 330, 343, 343, 360, 366, 368, 371, 372, 374, 386, 391, 395, 396, 401, 404, 415, 417, 418, 419, 421, 421, 424, 427, 608, 610, 612, 613, 621, 624, 700, 720, 739, 742, 807, 836, 1018, 1020, 1020, 1023, 1033, 1035, 1049, 1056, 1056, 1058, 1058, 1059]}, "(0, ζ, 0)": {"ζ = 0": [0, 0, 0, 36, 37, 45, 56, 63, 74, 79, 83, 85, 101, 116, 147, 149, 156, 158, 160, 161, 172, 176, 178, 178, 182, 183, 185, 195, 207, 208, 217, 218, 239, 248, 266, 270, 274, 279, 280, 281, 282, 286, 291, 296, 339, 339, 340, 343, 380, 382, 389, 391, 394, 396, 398, 399, 401, 401, 402, 404, 412, 415, 416, 421, 432, 434, 600, 601, 606, 607, 617, 620, 620, 620, 787, 790, 826, 835, 1018, 1019, 1023, 1025, 1025, 1028, 1051, 1052, 1059, 1060, 1061, 1065], "ζ = 1/4*": [11, 23, 30, 35, 38, 41, 55, 62, 74, 76, 79, 82, 105, 120, 146, 149, 152, 154, 161, 167, 172, 174, 177, 178, 183, 185, 187, 194, 206, 210, 213, 220, 245, 251, 268, 271, 274, 279, 279, 280, 282, 286, 291, 295, 338, 339, 340, 343, 382, 383, 389, 389, 392, 396, 396, 397, 398, 399, 402, 403, 414, 418, 418, 425, 431, 434, 600, 600, 607, 608, 617, 619, 620, 620, 791, 797, 818, 834, 1016, 1018, 1020, 1022, 1026, 1029, 1052, 1054, 1059, 1059, 1060, 1065], "ζ = 1/2": [20, 34, 39, 40, 42, 45, 51, 54, 72, 73, 74, 80, 109, 122, 147, 149, 149, 152, 160, 168, 171, 175, 178, 178, 184, 184, 190, 193, 207, 208, 211, 222, 251, 255, 272, 273, 274, 277, 278, 280, 280, 285, 292, 292, 338, 340, 340, 344, 385, 385, 388, 389, 392, 393, 396, 396, 396, 396, 402, 402, 416, 420, 421, 429, 429, 432, 599, 600, 607, 609, 617, 618, 619, 620, 796, 804, 809, 833, 1014, 1016, 1018, 1021, 1028, 1029, 1053, 1056, 1058, 1059, 1061, 1064]}, "(0, 0, ζ)": {"ζ = 0": [0, 0, 0, 36, 37, 45, 56, 63, 74, 79, 83, 85, 101, 116, 147, 149, 156, 158, 161, 161, 172, 176, 178, 178, 182, 183, 185, 195, 206, 208, 217, 218, 239, 248, 265, 268, 274, 278, 280, 282, 282, 286, 291, 296, 339, 339, 340, 343, 380, 382, 389, 390, 394, 397, 398, 398, 401, 401, 402, 404, 412, 414, 421, 421, 429, 432, 600, 601, 606, 607, 618, 618, 620, 620, 790, 795, 826, 834, 1019, 1019, 1021, 1025, 1025, 1029, 1052, 1055, 1059, 1060, 1061, 1062], "ζ = 1/4*": [11, 12, 19, 33, 33, 42, 59, 63, 76, 79, 81, 83, 104, 114, 148, 150, 157, 157, 159, 160, 173, 175, 178, 178, 183, 184, 185, 193, 206, 208, 216, 217, 241, 247, 267, 268, 274, 279, 280, 281, 282, 284, 293, 296, 339, 339, 340, 343, 380, 382, 390, 391, 394, 396, 396, 397, 401, 401, 403, 404, 413, 414, 420, 421, 429, 432, 601, 601, 607, 607, 618, 618, 620, 620, 790, 794, 827, 833, 1018, 1019, 1021, 1024, 1025, 1028, 1052, 1054, 1059, 1060, 1061, 1062], "ζ = 1/2": [19, 19, 27, 27, 34, 34, 62, 62, 79, 79, 80, 80, 109, 109, 150, 150, 156, 156, 158, 158, 174, 174, 178, 178, 184, 184, 189, 189, 208, 208, 216, 216, 244, 244, 268, 268, 277, 277, 280, 280, 283, 283, 295, 295, 339, 339, 341, 341, 381, 381, 392, 392, 395, 395, 395, 395, 401, 401, 404, 404, 414, 414, 420, 420, 430, 430, 601, 601, 607, 607, 618, 618, 620, 620, 792, 792, 830, 830, 1018, 1018, 1023, 1023, 1027, 1027, 1053, 1053, 1059, 1059, 1062, 1062]}}, "density_of_states": {"bin_width_cm-1": 100, "percent_of_modes": [13, 16, 18, 16, 10, 0, 9, 2, 2, 0, 13]}, "mean_frequency_cm-1": 408, "mean_frequency_by_element_cm-1": {"Re": 198, "O": 504, "F": 331}, "debye_temperature_of_the_mean_frequency_K": 783, "widest_gap_cm-1": 165, "branch_groups": [{"branches": 12, "range_cm-1": [0, 85], "kinetic_energy_percent": {"Re": 75, "O": 21}}, {"branches": 54, "range_cm-1": [101, 434], "kinetic_energy_percent": {"O": 55, "F": 31, "Re": 14}}, {"branches": 12, "range_cm-1": [599, 847], "kinetic_energy_percent": {"O": 89}}, {"branches": 6, "range_cm-1": [1011, 1039], "kinetic_energy_percent": {"O": 90}}, {"branches": 6, "range_cm-1": [1049, 1065], "kinetic_energy_percent": {"O": 94}}], "zero_point_energy_meV_per_atom": 75.9, "vibrational_free_energy_meV_per_atom": {"50 K": 75, "100 K": 73, "200 K": 62, "298 K": 43, "600 K": -47, "1000 K": -221}, "vibrational_entropy_J_per_K_mol_atoms": {"50 K": 2.8, "100 K": 6.8, "200 K": 14.7, "298 K": 21.2, "600 K": 35.5, "1000 K": 47.4}, "isochoric_heat_capacity_J_per_K_mol_atoms": {"50 K": 3.8, "100 K": 8.3, "200 K": 14.6, "298 K": 18.0, "600 K": 22.4, "1000 K": 23.9}, "isochoric_specific_heat_at_298_K_J_per_g_K": 0.355, "mean_on_site_force_constant_N_per_m": {"Re": 1059, "O": 343, "F": 139}, "rms_displacement_along_one_axis_at_298_K_Å": null, "rms_displacement_along_one_axis_at_0_K_Å": null, "rms_displacement_by_axis_at_298_K_Å": null}, "structure": {"cell": {"a": 6.741, "b": 5.906, "c": 10.182, "beta": 90.05}, "sites": [["Re", "2e", 0, 0.0553, 0.25], ["Re", "4g", 0.3344, 0.2834, 0.8644], ["O", "2f", 0.5, 0.5507, 0.25], ["O", "4g", 0.1494, 0.2298, 0.1652], ["O", "4g", 0.1655, 0.032, 0.8908], ["O", "4g", 0.1881, 0.4993, 0.9107], ["O", "4g", 0.485, 0.2412, 0.9937], ["F", "2f", 0.5, 0.9553, 0.25], ["F", "4g", 0.1669, 0.234, 0.6877]], "relaxed_in": "r²SCAN+rVV10", "starting_structure": "a calculated one from the Materials Project"}, "ground_state": {"method": "r²SCAN+rVV10", "program": "dft", "energy_above_hull_meV_per_atom": 0, "magnetic_order": "none"}, "notes_on_the_results": {"notes": ["No mode is imaginary at the wavevectors that were calculated. Between them the interpolation dips to 9i cm⁻¹ in a few modes, which is probably its own error. Calculated directly at q = (1/5, 0, 1/5), where it gave 8i, the lowest mode is 15 cm⁻¹.", "The zone's boundary is listed only where a wave doubles the cell. The softest mode there has 74% of its kinetic energy on Re and 18% on O.", "The displacements are unsettled and may be far off, and the sums at 50 to 200 K are less sure than the rest, since they rest on the longest waves, which the interpolation makes too soft.", "The dispersion's lines are in the reciprocal axes of the conventional cell, and run from Γ up to the wave that doubles the primitive cell. A point with * is interpolated, which is least sure for the lowest branches, and can make a real mode imaginary. At ζ = 0 the longitudinal modes have their shift for that direction. Here the interpolation may well make the lowest modes too soft."]}, "run_times": {"this_property": ["r²SCAN+rVV10 single point, 235 runs: from 11 s (30 atoms, 75 k-points) to 2.3 min (150 atoms, 15 k-points) on 16 vCPUs (AMD EPYC), summing to 2.6 h.", "r²SCAN DFPT permittivity and Born charges with their ground state (30 atoms, 24 k-points, further k-points of its own for the field's response): 20 s on 16 vCPUs (AMD EPYC).", "phonopy, phonon spectrum and thermal properties from given force constants (30 atoms): 9 s on 4 vCPUs (AMD EPYC).", "phonopy, phonon density of states from given force constants (30 atoms): 5 s on 4 vCPUs (AMD EPYC).", "phonopy, phonon dispersion from given force constants (30 atoms): 2 s on 4 vCPUs (AMD EPYC).", "Together these used 41 vCPU-hours."]}}